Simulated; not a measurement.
{"material": "amorphous Ge₃₆Sb₁₆Te₃₁Se₁₇", "nominal_atomic_percent": {"Ge": 36.0, "Sb": 16.0, "Se": 17.0, "Te": 31.0}, "how_its_cells_were_made": "A learned potential (a NEP) cooled 6 melts of about 100 atoms (starting temperature 1200 K) at 0.7 K/ps, under 0.3 GPa, and another, PET-MAD, annealed them. VASP, in r²SCAN+rVV10 without spin, then relaxed each glass's atoms and volume at 0 K. The melts were cooled under a load, which was chosen to bring six trial glasses near their measured densities. So fast a quench leaves more disorder than a real glass has, and the composition may really crystallise or unmix.", "remarks": ["Some of these results are doubtful; see the notes after them."], "cell": "Number 1 of 5. One cell's values scatter about the glass's.", "atoms_in_the_cell": {"Ge": 36, "Sb": 16, "Se": 17, "Te": 31}, "structure": {"method": "A learned potential's quench, last relaxed in r²SCAN+rVV10 by our DFT code.", "cubic_cell_side_angstrom": 14.476, "positions_angstrom": {"Ge": [[6.7, 0.51, 2.59], [8.32, 4.8, 4.46], [0.56, 8.13, 2.57], [0.29, 4.79, 12.02], [3.81, 3.73, 12.74], [0.89, 13.25, 7.32], [3.71, 9.0, 5.5], [0.45, 8.2, 10.53], [13.69, 0.38, 8.47], [5.57, 7.57, 6.55], [9.31, 5.67, 2.13], [4.96, 10.26, 0.18], [12.72, 1.29, 10.69], [12.19, 9.47, 6.92], [11.77, 9.7, 10.79], [12.76, 10.47, 3.42], [2.82, 9.0, 1.53], [1.98, 1.11, 3.67], [8.82, 1.67, 1.96], [10.84, 0.77, 0.76], [5.99, 1.72, 4.69], [1.04, 2.58, 5.6], [2.65, 7.55, 13.79], [7.47, 10.88, 13.98], [5.68, 5.05, 6.84], [4.83, 0.46, 10.76], [3.29, 13.24, 8.2], [1.19, 9.58, 8.62], [12.0, 3.02, 6.65], [13.07, 12.25, 1.7], [5.74, 2.04, 8.99], [0.32, 5.78, 7.47], [14.01, 11.17, 7.67], [9.56, 9.15, 2.8], [0.52, 5.75, 3.34], [7.76, 10.38, 7.25]], "Sb": [[2.48, 11.24, 3.11], [6.28, 6.52, 13.21], [1.24, 4.08, 1.31], [11.05, 13.67, 13.0], [4.98, 5.35, 10.87], [8.26, 4.39, 7.28], [8.92, 7.15, 7.96], [5.84, 12.43, 11.06], [8.62, 7.14, 11.54], [12.43, 4.96, 3.59], [10.34, 3.8, 13.07], [11.71, 11.1, 14.17], [1.76, 11.89, 11.7], [10.38, 13.04, 9.51], [6.67, 11.14, 3.74], [1.1, 12.24, 0.79]], "Se": [[13.47, 0.16, 12.67], [2.54, 0.22, 10.07], [13.25, 2.59, 4.43], [12.08, 14.25, 2.55], [12.77, 7.57, 9.86], [14.26, 2.72, 7.91], [0.21, 9.59, 4.55], [4.02, 12.1, 13.23], [10.53, 10.17, 8.67], [12.0, 2.89, 0.36], [6.62, 8.41, 8.67], [1.59, 2.85, 12.39], [1.66, 5.04, 5.37], [1.93, 7.74, 7.28], [4.71, 8.55, 12.64], [1.7, 6.15, 10.63], [3.06, 10.81, 9.63]], "Te": [[5.59, 4.35, 4.27], [13.53, 11.87, 10.16], [10.08, 1.38, 10.52], [12.16, 8.29, 2.02], [3.92, 0.26, 5.3], [10.7, 6.62, 13.4], [7.94, 7.91, 5.33], [7.22, 1.22, 6.99], [12.21, 5.96, 6.23], [12.59, 3.98, 10.79], [9.69, 2.5, 4.29], [0.33, 13.75, 4.8], [0.68, 9.44, 12.86], [3.9, 4.9, 0.69], [8.61, 9.95, 11.78], [4.45, 7.75, 3.16], [7.99, 3.83, 0.63], [4.86, 12.52, 2.11], [8.2, 13.46, 4.21], [7.69, 12.79, 8.71], [7.74, 7.78, 1.4], [7.25, 3.78, 10.42], [14.16, 5.95, 14.29], [11.53, 14.16, 7.11], [5.3, 11.21, 6.21], [3.84, 3.57, 8.04], [7.62, 13.37, 13.0], [1.85, 0.39, 1.04], [5.1, 1.52, 13.14], [10.89, 11.03, 5.12], [9.4, 11.53, 1.28]]}}, "density": {"method": "The volume that VASP's r²SCAN+rVV10 gave after the learned potential's quench.", "known_error": "It was about 4% under the measured density in 32 chalcogenide glasses and films.", "g_per_cm3": 5.4}, "thermal_conductivity": {"method": "Calculated by the harmonic theory of Allen and Feldman, in r²SCAN+rVV10 without spin, by our plane-wave PAW DFT code. That relaxed the cell's atoms again at its volume, to 0.003 eV/Å, and found its force constants by perturbation theory, at 300 eV and Γ. They were interpolated to 4×4×4 wavevectors. The long-ranged forces of the Born charges are left out in this cell, where the filled and empty levels at that k-point, which may be a defect's, lie within 0.5 eV, and the levels there are smeared by 0.05 eV. A mode's diffusivity sums its couplings to the others by the heat flux, and we gave that sum's delta function a Gaussian's standard deviation of 0.34 meV, which is four spacings of the lower half of the modes. The modes have Bose–Einstein statistics, and the structure is frozen at every temperature. Anharmonicity, the long free paths of sound waves, any electrons' heat and a film's interfaces are left out.", "known_error": "It usually reads low, and it failed its check on changes. For about 35 chalcogenide glasses and films at room temperature, it gave a median of about 0.75 of the measured value, and 0.6 to 1.15 for eight in ten. Most bulk selenides read about 0.7, as did Ge₂Sb₂Te₅, the best-measured film, while one laboratory's films and two Te-rich glasses mostly read high. It followed the changes among bulk Ge–Ga–Se glasses, but among like tellurides it did worse than assuming none. Other temperatures are unchecked, and many such glasses soften or crystallise below 600 K.", "at_300_k_w_per_m_k": 0.162, "along_x_y_and_z_at_300_k_w_per_m_k": [0.147, 0.183, 0.156], "by_temperature_w_per_m_k": {"100 K": 0.15, "150 K": 0.157, "200 K": 0.16, "250 K": 0.161, "300 K": 0.162, "400 K": 0.163, "500 K": 0.163, "600 K": 0.163}}, "notes_on_the_results": {"remarks": ["1 of the 6 melts ended with crystallites or stacked layers, and is left out."]}, "run_times": ["r²SCAN+rVV10 relaxation, perturbation theory and Allen–Feldman sums in our DFT code (100 atoms): 900 s on 16 vCPUs (AMD EPYC)."]}